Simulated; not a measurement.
{"formula": "Ca3BiP", "space_group": "Pnma", "property": "Raman spectrum", "method": {"name": "harmonic modes at Γ, from force constants by displacements in r²SCAN+rVV10, and Born charges and Raman tensors by perturbation theory in r²SCAN, with Placzek's formula for a powder's areas at 532 nm and 300 K, off resonance", "program": "The DFT code, with our own scripts for the modes, their symmetries and their areas", "known_error": "In our tests on 40 insulators, half of 110 measured Raman lines were met within 1.4%, and nine in ten within 7%; the line of largest area was the one that is measured strongest in 8 of 10 crystals (whose spectra we took from memory), and no efficiency was set against a measured one."}, "notes": ["Strongest means of largest area. Widths aren't calculated, and a narrow line may stand taller.", "Only a few kinds of bond are examined in naming a mode's motion, so it may also stretch others.", "The vibrations are calculated without spin–orbit coupling, which can shift them with such heavy atoms.", "The remaining notes are on the crystal's structure and ground state.", "Without spin–orbit coupling, the gap in r²SCAN+rVV10 of a compound of Pb, Bi or Po can be far wider than the real one, as it is in PbTe and Bi₂Te₃.", "With spin–orbit coupling a gap in r²SCAN+rVV10 is usually too narrow, so it needn't be nearer the real one than the gap without."], "caution": "Some of these results are doubtful; see the notes after them.", "structure": {"cell": {"a": 7.785, "b": 10.643, "c": 7.479}, "sites": [["Ca", "4c", 0.0385, 0.25, 0.0992], ["Ca", "8d", 0.1986, 0.0506, 0.6961], ["Bi", "4c", 0.4391, 0.25, 0.9842], ["P", "4a", 0, 0, 0]], "relaxed_in": "r²SCAN+rVV10", "starting_structure": "a calculated one from the Open Quantum Materials Database"}, "values": {"lines_allowed_by_symmetry": 24, "strongest_line_cm-1": 111, "strongest_line_percent_of_area": 44, "strongest_line_efficiency_1e-9_per_cm_per_sr": 4800, "total_efficiency_1e-9_per_cm_per_sr": 11000, "lines": [{"frequency_cm-1": 49, "symmetry": "Ag", "area_percent_of_strongest": null, "kinetic_energy_and_motion": "Bi 91%"}, {"frequency_cm-1": 52, "symmetry": "B2g", "area_percent_of_strongest": 6, "kinetic_energy_and_motion": "Bi 93%"}, {"frequency_cm-1": 55, "symmetry": "B1g", "area_percent_of_strongest": 2, "kinetic_energy_and_motion": "Bi 88%"}, {"frequency_cm-1": 59, "symmetry": "B3g", "area_percent_of_strongest": "<1", "kinetic_energy_and_motion": "Bi 94%"}, {"frequency_cm-1": 62, "symmetry": "Ag", "area_percent_of_strongest": 14, "kinetic_energy_and_motion": "Bi 51%, Ca 49%"}, {"frequency_cm-1": 74, "symmetry": "B2g", "area_percent_of_strongest": 1, "kinetic_energy_and_motion": "Bi 93%"}, {"frequency_cm-1": 77, "symmetry": "B1g", "area_percent_of_strongest": "<1", "kinetic_energy_and_motion": "Ca 99%"}, {"frequency_cm-1": 82, "symmetry": "Ag", "area_percent_of_strongest": 35, "kinetic_energy_and_motion": "Ca 54%, Bi 46%"}, {"frequency_cm-1": 96, "symmetry": "B2g", "area_percent_of_strongest": "<1", "kinetic_energy_and_motion": "Ca 95%"}, {"frequency_cm-1": 100, "symmetry": "B3g", "area_percent_of_strongest": 3, "kinetic_energy_and_motion": "Ca 95%"}, {"frequency_cm-1": 111, "symmetry": "Ag", "area_percent_of_strongest": 100, "kinetic_energy_and_motion": "Ca 99%"}, {"frequency_cm-1": 138, "symmetry": "B2g", "area_percent_of_strongest": 3, "kinetic_energy_and_motion": "Ca 96%"}, {"frequency_cm-1": 143, "symmetry": "B1g", "area_percent_of_strongest": 8, "kinetic_energy_and_motion": "Ca 90%"}, {"frequency_cm-1": 154, "symmetry": "Ag", "area_percent_of_strongest": 6, "kinetic_energy_and_motion": "Ca 90%"}, {"frequency_cm-1": 166, "symmetry": "B3g", "area_percent_of_strongest": 6, "kinetic_energy_and_motion": "Ca 99%"}, {"frequency_cm-1": 170, "symmetry": "Ag", "area_percent_of_strongest": 15, "kinetic_energy_and_motion": "Ca 99%"}, {"frequency_cm-1": 174, "symmetry": "B2g", "area_percent_of_strongest": 5, "kinetic_energy_and_motion": "Ca 96%"}, {"frequency_cm-1": 203, "symmetry": "B1g", "area_percent_of_strongest": "<1", "kinetic_energy_and_motion": "Ca 100%; stretches Ca–P"}, {"frequency_cm-1": 204, "symmetry": "Ag", "area_percent_of_strongest": 11, "kinetic_energy_and_motion": "Ca 100%; stretches Ca–P"}, {"frequency_cm-1": 205, "symmetry": "B2g", "area_percent_of_strongest": 1, "kinetic_energy_and_motion": "Ca 100%"}, {"frequency_cm-1": 211, "symmetry": "B3g", "area_percent_of_strongest": "<1", "kinetic_energy_and_motion": "Ca 100%; stretches Ca–P"}, {"frequency_cm-1": 243, "symmetry": "B1g", "area_percent_of_strongest": 7, "kinetic_energy_and_motion": "Ca 100%; stretches Ca–P"}, {"frequency_cm-1": 264, "symmetry": "B2g", "area_percent_of_strongest": 1, "kinetic_energy_and_motion": "Ca 100%; stretches Ca–P"}, {"frequency_cm-1": 275, "symmetry": "B3g", "area_percent_of_strongest": "<1", "kinetic_energy_and_motion": "Ca 100%; stretches Ca–P"}], "optical_modes_by_where_symmetry_allows_them": {"Raman": "7Ag + 5B1g + 7B2g + 5B3g", "infrared": "9B1u + 7B2u + 9B3u", "neither Raman nor infrared": "8Au"}, "mean_electronic_permittivity": 8.62}, "ground_state": {"method": "r²SCAN+rVV10", "program": "dft", "energy_above_hull_meV_per_atom": 0, "magnetic_order": "none"}, "notes_on_the_results": {"notes": ["Its lines under 50 cm⁻¹ aren't counted among the strongest, in the shares or in the efficiencies. They lie close to the laser's own line, and their areas go nearly as the inverse square of an unsure frequency. As calculated, and in percent of the strongest line above 50 cm⁻¹, the area is 1 at 49 cm⁻¹.", "In the vibration at 111 cm⁻¹, with the largest move of an atom taken as 0.1 Å, the first-order changes of length include +0.01 to +0.02 Å for Ca–P (2.78 to 2.82 Å long, and changing most at 2.78) and −0.07 to +0.03 Å for Ca–Bi (3.21 to 3.73 Å long, and changing most at 3.24).", "For the three strongest lines above 50 cm⁻¹, the sites with at least 15% of the kinetic energy are: Ca1 (69%) and Ca2 (30%) in the Ag line at 111 cm⁻¹; Ca2 (48%) and Bi (46%) in the Ag line at 82 cm⁻¹; Ca1 (51%) and Ca2 (48%) in the Ag line at 170 cm⁻¹. An element's sites are numbered in the structure's order.", "With a least direct gap of only 1.37 eV in r²SCAN+rVV10, the Raman strengths are rough, and in our test a gap of 1.2 eV gave ZnO the wrong strongest line. They grow fast as a gap narrows, so any error in the gap shows in them, and a laser of 2.33 eV that is near the real gap, or above it, gives other strengths, by resonance.", "A separate calculation of its harmonic spectrum, by frozen waves, found no imaginary mode at its own wavevectors."]}, "run_times": {"this_property": ["r²SCAN+rVV10 finite-difference Γ-point phonons with their ground state (20 atoms, 36 k-points): 4.3 min on 16 vCPUs (Intel Xeon).", "r²SCAN DFPT permittivity and Born charges with their ground state (20 atoms, 36 k-points, further k-points of its own for the field's response): 1.9 min on 16 vCPUs (AMD EPYC).", "r²SCAN DFPT Raman tensors and χ⁽²⁾ with their ground state (20 atoms, 3×3×3 k-mesh, 180-point k-mesh for the density and further k-points of its own for the field's response): 6.0 min on 16 vCPUs (AMD EPYC).", "Together these used 3.3 vCPU-hours."]}}